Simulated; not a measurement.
{"formula": "C22H28Cl6O9", "space_group": "R3m", "property": "effective masses", "method": {"name": "r²SCAN+rVV10 without spin–orbit coupling or phonons, as the bare bands' conductivity masses, averaged over each edge's carriers at 300 K", "program": "The DFT code and BoltzTraP2 26.3.1"}, "notes": ["A carrier's mass is the harmonic mean over directions.", "The distance to the next band is the least at one k-point, among the states within 0.1 eV of the edge.", "A density-of-states mass gives the effective density of states at 300 K, and can lie under the conductivity mass where a band isn't parabolic.", "Values are capped at 50 mₑ. A heavier mass is only rough, and the interpolation's noise can make it far too light.", "Coordinates of k are in the reciprocal axes of the conventional cell.", "The remaining notes are on the crystal's structure and ground state.", "In a crystal of molecules, the gap in r²SCAN+rVV10 was typically 35 to 45% narrower than by G₀W₀ in our tests."], "values": {"electron_mass_mₑ": 33, "electron_masses_by_direction_mₑ": {"in the ab plane": 23, "along c": "over 50"}, "electron_density_of_states_mass_mₑ": 14, "effective_density_of_conduction_states_at_300_K_per_cm3": 1.3e+21, "conduction_bottom_at": "near k = (0, 0.92, 0.18)", "distance_to_the_next_conduction_band_eV": 0.22, "hole_mass_mₑ": 14, "hole_masses_by_direction_mₑ": {"in the ab plane": 13, "along c": 17}, "hole_density_of_states_mass_mₑ": 16, "effective_density_of_valence_states_at_300_K_per_cm3": 1.6e+21, "valence_top_at": "Γ", "distance_to_the_next_valence_band_eV": 0.0}, "structure": {"cell": {"a": 18.441, "c": 6.704}, "sites": [["C", "3a", 0, 0, 0], ["C", "9b", 0.1532, 0.8468, 0.7772], ["C", "18c", 0.0327, 0.1866, 0.6062], ["C", "18c", 0.0577, 0.2546, 0.7682], ["C", "18c", 0.0758, 0.2237, 0.4103], ["H", "3a", 0, 0, 0.8384], ["H", "9b", 0.1758, 0.8242, 0.6551], ["H", "18c", 0.023, 0.3508, 0.5133], ["H", "18c", 0.0334, 0.2223, 0.9105], ["H", "18c", 0.0527, 0.2494, 0.2987], ["H", "18c", 0.1858, 0.484, 0.2668], ["O", "9b", 0.0687, 0.9313, 0.668], ["O", "18c", 0.0233, 0.3065, 0.7263], ["Cl", "9b", 0.1851, 0.8149, 1.0003], ["Cl", "9b", 0.2807, 0.7193, 0.7523]], "relaxed_in": "r²SCAN+rVV10", "starting_structure": "a measured one from the Crystallography Open Database"}, "ground_state": {"method": "r²SCAN+rVV10", "program": "dft", "energy_above_hull_meV_per_atom": 286, "magnetic_order": "none"}, "notes_on_the_results": {"notes": ["Electrons, whose edge lies at a point near k = (0, 0.92, 0.18): 23.4 mₑ in the ab plane and 160 along c, with a harmonic mean of 32.8. Their density-of-states mass, with all bands and valleys, is 13.9 mₑ. At the edge's own wavevector, the next band lies 0.41 eV higher. Among the states within 0.1 eV of the edge, that vertical distance falls to about 0.22 eV.", "Two bands meet at the valence top, to within 5 meV.", "The remaining notes are on the crystal's structure and ground state.", "Its volume ends 5% smaller than in the measured structure from which it began. The calculation leaves out thermal and zero-point expansion."], "on_the_method": {"known_error": "We have no test on crystals of molecules or on bands as narrow as its electrons' and holes', whose masses depend strongly on the functional, and whose real carriers often hop as small polarons."}}, "run_times": {"this_property": ["r²SCAN+rVV10 single point with band energies, 6 runs (65 atoms, 16 k-points): from 8 s (bands at 1 k-point) to 4.2 min (bands at 320 k-points) on 16 vCPUs, summing to 9.4 min.", "BoltzTraP2, band interpolation and Boltzmann transport (65 atoms, 7 bands, 147 irreducible k-points): 5 s on 4 vCPUs (AMD EPYC).", "Together these used 2.5 vCPU-hours."]}}